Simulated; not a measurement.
{"formula": "SrCdB2O5", "space_group": "C2/c", "property": "spin–orbit splittings at the band edges", "method": {"name": "r²SCAN with spin–orbit coupling", "program": "dft", "known_error": "In our tests on 11 semiconductors with no atom heavier than tellurium, r²SCAN's split-off energies were typically 5% under the measured ones (in Carrier and Wei, arXiv:cond-mat/0403409), while its gaps are usually too narrow, and its spin splittings have had only one test against measurement (Sakano et al., arXiv:1205.3005)."}, "notes": ["The bands, and so the gap, were made self-consistent with spin–orbit coupling, with no atom moved.", "The crystal has an inversion, which with time reversal keeps every level twofold, so no band's spins are split.", "Coordinates of k are in the reciprocal axes of the conventional cell.", "The remaining notes are on the crystal's structure and ground state.", "The gap in r²SCAN is typically 20 to 30% too narrow, by our tests."], "values": {"r²SCAN_gap_without_the_coupling_eV": 3.99, "r²SCAN_gap_with_the_coupling_eV": 3.99, "valence_top_at": "near k = (0.75, 0, 0)", "conduction_bottom_at": "Γ", "valence_spin_splitting_meV": 0, "valence_spin_splitting_coefficient_α_eV_Å": 0, "conduction_spin_splitting_meV": 0, "conduction_spin_splitting_coefficient_α_eV_Å": 0}, "structure": {"cell": {"a": 7.64, "b": 10.175, "c": 11.148, "beta": 99.21}, "sites": [["Sr", "4e", 0, 0.1311, 0.25], ["Sr", "4e", 0, 0.684, 0.25], ["Cd", "8f", 0.1635, 0.4017, 0.4429], ["B", "8f", 0.0928, 0.1361, 0.004], ["B", "8f", 0.228, 0.4035, 0.1688], ["O", "8f", 0.0612, 0.195, 0.4763], ["O", "8f", 0.1122, 0.1155, 0.8809], ["O", "8f", 0.1207, 0.4941, 0.6269], ["O", "8f", 0.2078, 0.3216, 0.2606], ["O", "8f", 0.2185, 0.0961, 0.0963]], "relaxed_in": "r²SCAN", "starting_structure": "a measured one from the Crystallography Open Database"}, "ground_state": {"method": "r²SCAN", "program": "dft", "energy_above_hull_meV_per_atom": 0, "magnetic_order": "none"}, "notes_on_the_results": {"notes": ["Without the coupling, neither edge is a threefold level that lies clear of the other bands, so no split-off energy is given."]}, "run_times": {"this_property": ["r²SCAN+SOC single point with band energies (36 atoms, 24 k-points, with a search for the band edges over many further k-points): 41 s on 16 vCPUs (AMD EPYC)."]}}